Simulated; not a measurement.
{"subject": "diamond with Sb on 1.56% of the C sites (2.8×10²¹ cm⁻³)", "series": ["Dopants on 1.56% of the C sites of diamond (2.8×10²¹ cm⁻³)", "Sb in diamond"], "host": {"name": "diamond", "space_group": "Fd-3m", "conventional_vectors_ang": {"a": [3.56, 0.0, 0.0], "b": [0.0, 3.56, 0.0], "c": [0.0, 0.0, 3.56]}, "about": "Its lattice was relaxed beforehand in our DFT code, with r²SCAN.", "conduction_edge_at": "0.73 of the way from Γ to X", "valence_edge_at": "Γ"}, "cell": {"about": "One neutral dopant in a periodic cell with the undoped lattice, so the dopants form an ordered array, all of them substitutional, with no pairs, clusters or compensating defects. It doesn't show whether so much can be dissolved, or how much of it would be active in a real sample. In particular, one neutral dopant can't form a negative DX centre by taking another's electron.", "formula": "C63Sb", "nearest_dopants_apart_ang": 7.1, "vectors_ang": [[7.119, 0.0, 0.0], [0.0, 7.119, 0.0], [0.0, 0.0, 7.119]]}, "structure": {"method": "r²SCAN in VASP 6.6.1 (our patched build), on a k-mesh of 4×4×4, shifted off Γ, with our own optimiser. PBEsol first relaxed 6 starts with no symmetry in a cell of 64 atoms: the dopant on its site, with its neighbours moved out or in, with a bond broken in either of two ways, and shaken. r²SCAN then relaxed the lowest few there, each with the symmetry that it nearly had, and the best once more with no symmetry and a bond stretched. A form with less symmetry is taken only if it's lower by about 0.03 eV. In r²SCAN, a dopant whose valence differs from the replaced atom's began with a moment, and unless one is given lost it, or was lower without it. A hybrid's own relaxation, which wasn't run, might trap a carrier that this leaves free. On a k-mesh of 6×6×6, shifted off Γ, the best form's forces were large, so it was relaxed again there.", "site": "C site, beside 4 C", "point_group": "-43m", "keeps_the_site's_symmetry": true, "dopant's_move_ang": 0.0, "bonds_ang": ["C 1.872", "C 1.872", "C 1.872", "C 1.872"], "the_replaced_atom's_bonds_ang": ["C 1.541", "C 1.541", "C 1.541", "C 1.541"], "atoms_near_the_dopant_ang": ["Sb 0.000 0.000 0.000", "C -1.081 -1.081 -1.081", "C -1.081 1.081 1.081", "C 1.081 -1.081 1.081", "C 1.081 1.081 -1.081", "C -0.022 1.835 1.835", "C 0.023 1.835 -1.835", "C 0.023 -1.835 1.835", "C -0.022 -1.835 -1.835", "C 1.835 -0.022 1.835", "C 1.835 0.022 -1.835", "C 1.835 1.835 -0.022", "C 1.835 -1.835 0.022", "C -1.835 0.022 1.835", "C -1.835 -0.022 -1.835", "C -1.835 1.835 0.022", "C -1.835 -1.835 -0.022", "C 2.680 -0.890 -0.890", "C 2.680 0.890 0.890", "C -2.680 -0.890 0.890", "C -2.680 0.890 -0.890", "C -0.890 2.680 -0.890", "C -0.890 -2.680 0.890", "C -0.890 -0.890 2.680", "C -0.890 0.890 -2.680", "C 0.890 2.680 0.890", "C 0.890 -2.680 -0.890", "C 0.890 -0.890 -2.680", "C 0.890 0.890 2.680"]}, "lattice_strain": {"method": "r²SCAN in VASP 6.6.1 (our patched build): the doped cell's stress, less the undoped cell's and corrected for the plane waves' cutoff and the forces left on its atoms, over the host's stiffness. This is the strain that would free the cell, to first order, averaged over the dopant's orientations. It includes the free carriers' own effect. The bands below are at the undoped lattice, and the gap's further change is the undoped host's under this strain, in r²SCAN.", "known_error": "Against measured lattices, for 17 dopants in Si, Ge, diamond, GaAs, GaSb and two oxides, the median error in the strain over the dopants' density was 0.25 Å³, or 9%, with every sign right, which passed our check. In those oxides, Nb's in SrTiO₃ was 1% too large, and Sn's in In₂O₃ 37% too small. It has no layered host.", "mean_linear_strain_percent": 1.713, "linear_strain_over_the_dopants'_density_ang3": 6.18, "gap's_further_change_eV": -0.118}, "bands": {"method": "Each method is a self-consistent run in VASP 6.6.1 (our patched build) on the structure above, with a Gaussian smearing of 0.08 eV and no spin–orbit coupling. Our own script unfolds its orbitals by projecting them on the host's Bloch states. A doped cell's band edge is where most of the weight of the host's edge state has gone, so the dopant's own states may lie in the gap beyond it. Where the dopant splits degenerate states, an edge or valley is the mean of those that fold onto one k-point of the cell. Changes are from the same cell with no dopant, and an edge's own shift is against the mean potential at the cores of the host's atoms beyond the dopant's neighbours. A share on an atom is that of the weight within all the atoms' spheres. Carriers count as free where over half of their orbital (or 35%, if that gives a whole number of them) lies on the host's few states nearest the edge, or nearly all on its nearest dozen, and the edge itself holds some. Two filled orbitals that share one such state evenly count as one. The plane waves reach 430 eV, with the PAW files C_GW and Sb_GW. The undoped host's Fermi surface for that many carriers comes from fine k-meshes of its primitive cell, in the same method, at 0 K, and gives the rigid bands' values. The unfolded band's shift and slope at 2 pairs of k-points then give the values with the dopant, and those with the same carriers in a uniform background in its place. Those points lie away from the array's Bragg planes, on HSE06's surface for the nearest of 0.5, 1, 2 or 3 carriers in the cell. An ordered array also slows an orbital just by mixing in the host's states that it folds nearby, as a random alloy wouldn't. So the slope is divided by that which the same mixture of up to 14 of the nearest would have in the rigid bands. The Fermi level and the edges keep the array's repulsion between those states, except among nearly level ones, whose mean is taken. The optical mass is ne²/ε₀ωp², with ωp unscreened, so a measured plasma edge lies lower by about √ε∞. It has no enhancement by phonons. None of these functionals has the carriers' dynamical screening, which narrows a real doped crystal's gap, and only the hybrid has part of their exchange. The array folds host states near the conduction edge onto each other, and the dopant's self-consistent potential mixes them. The scattering potential is the root-mean-square matrix element between those that first become nearly level, about 0.00 eV from the edge and 0.88 Å⁻¹ apart, times the cell's volume. Where a second band is nearly level at the same wavevector, the mean includes the element with it too, which may be zero by symmetry. In the Born approximation the rate of scattering between them goes as its square. It isn't a mobility, and says nothing of scattering between other states. It's left out where the dopant mixes them strongly with further levels.", "known_error": "The masses missed our check against measured plasma energies: for 10 pairs of host and dopant, HSE06's median error was 32%, and the meta-GGAs' 19 to 34%. In HSE06, Mo in In₂O₃ got no mass, and counts as a miss. P in Ge was within 1%, Sn in In₂O₃ about 10% too light, C in GaAs 45% too heavy, and Nb in SrTiO₃ 65% too light. Two labs' masses for Al in ZnO themselves differ by a factor of 1.8. The rise of the absorption edge, or of the Fermi level over the valence edge, missed our check: for 10 donors in oxides and GaN, HSE06's was always above the measured one, by a median of 0.24 eV, or 82%, and the meta-GGAs' by 0.23 to 0.29 eV. It had the right order in 39 of the 41 pairs of one lab's samples that differ by over 0.05 eV. The gap's narrowing by carriers missed our check: for Si in β-Ga₂O₃ and Zn in GaAs, HSE06 gave only about 12% of that inferred from measurements, and the meta-GGAs about 5%. In our tests on F in ZnO and Al in Si, a cutoff of 620 eV with finer grids moved the meta-GGAs' change of gap, Fermi level and mass by at most 1%. For Al in 54 atoms of Si, a finer k-mesh moved HSE06's by 3%, 1% and under 1%. The array's shape matters. For 147 dopants in two shapes of cell, scaled to one concentration, r²SCAN's change of gap differed by a median of 0.012 eV (28% of it), and for one in ten by over 0.04 eV, or more than its own size. Between two shapes of cell, for 120 donors and acceptors in r²SCAN, the dopant's effect on the Fermi level differed by a median of 0.006 eV (2% of its depth), and for one in ten by over 0.04 eV (9%). Its effect on the mass differed by under 4% of the mass for nine in ten.", "HSE06, a screened hybrid": {"k_mesh": "3×3×3, through Γ", "spin": "It was run without spin.", "outcome": "Each dopant gives 1 free electron to the host's conduction band, or 2.8×10²¹ cm⁻³.", "undoped_gap_eV": 5.295, "gap_change_eV": -0.408, "conduction_edge": {"shift_eV": -0.266, "weight_kept_percent": 95, "on_the_dopant_percent": 11.0, "split_between": [{"shift_eV": -0.421, "weight_percent": 46}, {"shift_eV": -0.12, "weight_percent": 49}]}, "valence_edge": {"shift_eV": 0.142, "weight_kept_percent": 88, "on_the_dopant_percent": 7.8, "split_between": [{"shift_eV": -1.782, "weight_percent": 8}, {"shift_eV": 0.142, "weight_percent": 88}]}, "free_electrons": {"with_the_dopant": {"fermi_level_above_the_conduction_edge_eV": 0.394, "fermi_level_above_the_valence_edge_eV": 5.281, "optical_mass_in_electron_masses": 0.435, "unscreened_plasma_energy_eV": 2.96}, "undoped_in_a_uniform_background": {"gap_change_eV": -0.071, "fermi_level_above_the_conduction_edge_eV": 0.442, "optical_mass_in_electron_masses": 0.418, "unscreened_plasma_energy_eV": 3.02}, "undoped_with_rigid_bands": {"fermi_level_above_the_conduction_edge_eV": 0.431, "optical_mass_in_electron_masses": 0.425, "unscreened_plasma_energy_eV": 3.0, "states_at_the_fermi_level_per_eV_cm3": 1e+22}}, "band_at_the_fermi_surface": {"slope_over_the_undoped_band's": 0.98, "at_each_pair_of_k_points": [0.99, 0.96], "with_only_the_seven_nearest_put_down_to_the_array": 0.97, "with_the_array's_own_slowing": 0.95, "weight_kept_percent": 81, "on_the_dopant_percent": 12.0, "mostly_in_its_shell": "d", "on_the_replaced_atom_when_undoped_percent": 1.6}, "scattering_potential_for_electrons_eV_ang3": 54.0, "notes": ["The dopant's effect on the Fermi level's depth is uncertain. Against the uniform background it's -0.05 eV by the sampled k-points, but -0.11 eV by the two cells' own k-meshes, of a depth of 0.39 eV."]}, "r²SCAN, a meta-GGA": {"k_mesh": "6×6×6, shifted off Γ", "spin": "It was run without spin.", "outcome": "Each dopant gives 1 free electron to the host's conduction band, or 2.8×10²¹ cm⁻³.", "undoped_gap_eV": 4.331, "gap_change_eV": -0.333, "conduction_edge": {"shift_eV": -0.192, "weight_kept_percent": 95, "on_the_dopant_percent": 10.0, "split_between": [{"shift_eV": -0.32, "weight_percent": 47}, {"shift_eV": -0.067, "weight_percent": 48}]}, "valence_edge": {"shift_eV": 0.141, "weight_kept_percent": 88, "on_the_dopant_percent": 7.4, "split_between": [{"shift_eV": -1.755, "weight_percent": 8}, {"shift_eV": 0.141, "weight_percent": 88}]}, "free_electrons": {"undoped_in_a_uniform_background": {"gap_change_eV": -0.014, "fermi_level_above_the_conduction_edge_eV": 0.421, "optical_mass_in_electron_masses": 0.43, "unscreened_plasma_energy_eV": 2.98}, "undoped_with_rigid_bands": {"fermi_level_above_the_conduction_edge_eV": 0.421, "optical_mass_in_electron_masses": 0.43, "unscreened_plasma_energy_eV": 2.98, "states_at_the_fermi_level_per_eV_cm3": 1.1e+22}, "rigid_bands'_change_with_spin_orbit_coupling": {"fermi_level's_depth_eV": 0.0, "optical_mass_percent": 0}}, "scattering_potential_for_electrons_eV_ang3": 46.0, "notes": ["We couldn't follow the unfolded band at the sampled k-points, where the dopant mixes strongly with it or another band crosses it, so it's given no Fermi level or mass."]}, "TASK, a meta-GGA made for band gaps": {"k_mesh": "6×6×6, shifted off Γ", "spin": "It was run without spin.", "outcome": "Each dopant gives 1 free electron to the host's conduction band, or 2.8×10²¹ cm⁻³.", "undoped_gap_eV": 4.302, "gap_change_eV": -0.33, "conduction_edge": {"shift_eV": -0.184, "weight_kept_percent": 94, "on_the_dopant_percent": 9.1, "split_between": [{"shift_eV": -0.304, "weight_percent": 48}, {"shift_eV": -0.061, "weight_percent": 47}]}, "valence_edge": {"shift_eV": 0.147, "weight_kept_percent": 89, "on_the_dopant_percent": 6.9}, "free_electrons": {"undoped_in_a_uniform_background": {"gap_change_eV": -0.019, "fermi_level_above_the_conduction_edge_eV": 0.44, "optical_mass_in_electron_masses": 0.402, "unscreened_plasma_energy_eV": 3.08}, "undoped_with_rigid_bands": {"fermi_level_above_the_conduction_edge_eV": 0.44, "optical_mass_in_electron_masses": 0.403, "unscreened_plasma_energy_eV": 3.08, "states_at_the_fermi_level_per_eV_cm3": 1e+22}}, "scattering_potential_for_electrons_eV_ang3": 44.0, "notes": ["We couldn't follow the unfolded band at the sampled k-points, where the dopant mixes strongly with it or another band crosses it, so it's given no Fermi level or mass."]}, "LAK, a meta-GGA made for gaps and bonding": {"k_mesh": "6×6×6, shifted off Γ", "spin": "It was run without spin.", "outcome": "Each dopant gives 1 free electron to the host's conduction band, or 2.8×10²¹ cm⁻³.", "undoped_gap_eV": 4.748, "gap_change_eV": -0.366, "conduction_edge": {"shift_eV": -0.197, "weight_kept_percent": 94, "on_the_dopant_percent": 10.0, "split_between": [{"shift_eV": -0.326, "weight_percent": 48}, {"shift_eV": -0.064, "weight_percent": 46}]}, "valence_edge": {"shift_eV": 0.169, "weight_kept_percent": 88, "on_the_dopant_percent": 8.0, "split_between": [{"shift_eV": -1.742, "weight_percent": 8}, {"shift_eV": 0.169, "weight_percent": 88}]}, "free_electrons": {"undoped_in_a_uniform_background": {"gap_change_eV": -0.015, "fermi_level_above_the_conduction_edge_eV": 0.411, "optical_mass_in_electron_masses": 0.429, "unscreened_plasma_energy_eV": 2.98}, "undoped_with_rigid_bands": {"fermi_level_above_the_conduction_edge_eV": 0.411, "optical_mass_in_electron_masses": 0.43, "unscreened_plasma_energy_eV": 2.98, "states_at_the_fermi_level_per_eV_cm3": 1.1e+22}}, "scattering_potential_for_electrons_eV_ang3": 47.0, "notes": ["We couldn't follow the unfolded band at the sampled k-points, where the dopant mixes strongly with it or another band crosses it, so it's given no Fermi level or mass."]}, "agreement": "The methods agree on the number of free carriers. At the undoped lattice the gap narrows in HSE06, r²SCAN, TASK and LAK."}, "run_times": ["PBEsol relaxation of a doped cell in VASP, 6 runs (64 atoms): 91 to 350 s each on 8 vCPUs (AMD EPYC, Intel Xeon).", "r²SCAN relaxation of a doped cell in VASP (64 atoms): 432 s on 8 vCPUs (AMD EPYC).", "r²SCAN relaxation of a doped cell in VASP (64 atoms): 922 s on 32 vCPUs (AMD EPYC).", "r²SCAN bands of the doped cell in VASP, 2 runs (64 atoms): 436 to 472 s each on 8 vCPUs (AMD EPYC).", "r²SCAN stress of the doped cell in VASP, 2 runs (64 atoms): 256 to 274 s each on 8 vCPUs (Intel Xeon).", "r²SCAN stress of the undoped cell in VASP (64 atoms): 388 s on 8 vCPUs (AMD EPYC).", "r²SCAN relaxation of a doped cell in VASP (64 atoms): 372 s on 16 vCPUs (AMD EPYC).", "r²SCAN bands of the undoped cell in VASP (64 atoms): 96 s on 32 vCPUs (AMD EPYC).", "r²SCAN bands of the undoped cell with carriers in a uniform background in VASP (64 atoms): 268 s on 8 vCPUs (Intel Xeon).", "TASK bands of the doped cell in VASP (64 atoms): 459 s on 8 vCPUs (AMD EPYC).", "TASK bands of the undoped cell in VASP (64 atoms): 151 s on 32 vCPUs (AMD EPYC).", "TASK bands of the undoped cell with carriers in a uniform background in VASP (64 atoms): 390 s on 8 vCPUs (AMD EPYC).", "LAK bands of the doped cell in VASP (64 atoms): 520 s on 8 vCPUs (AMD EPYC).", "LAK bands of the undoped cell in VASP (64 atoms): 108 s on 32 vCPUs (AMD EPYC).", "LAK bands of the undoped cell with carriers in a uniform background in VASP (64 atoms): 445 s on 8 vCPUs (AMD EPYC).", "HSE06 bands of the doped cell in VASP (64 atoms): 2,426 s on 32 vCPUs (AMD EPYC).", "HSE06 bands of the undoped cell in VASP (64 atoms): 1,536 s on 32 vCPUs (AMD EPYC).", "HSE06 bands of the undoped cell with carriers in a uniform background in VASP (64 atoms): 1,356 s on 32 vCPUs (AMD EPYC)."]}